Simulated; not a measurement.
{"material": "amorphous Mg₇₀Cu₂₄Ag₆", "nominal_atomic_percent": {"Ag": 6.0, "Cu": 24.0, "Mg": 70.0}, "how_its_cells_were_made": "The learned potential PET-MAD-S 1.6 cooled 6 melts of about 100 atoms (starting temperature 1200 to 1400 K) at 14 to 16 K/ps, with its pressure corrected to DFT's, to 45% of their starting temperature, and then to 300 K in a few ps. VASP, in r²SCAN at one k-point, without spin, then relaxed each glass's atoms and volume at 0 K. So fast a quench leaves more disorder than a real glass has, and the composition may really crystallise or unmix.", "cell": "Number 1 of 6. One cell's values scatter about the glass's.", "atoms_in_the_cell": {"Ag": 6, "Cu": 24, "Mg": 70}, "structure": {"method": "A learned potential's quench, relaxed in r²SCAN by VASP.", "cubic_cell_side_angstrom": 12.357, "positions_angstrom": {"Ag": [[7.93, 1.34, 3.52], [0.91, 1.39, 11.84], [8.51, 0.05, 0.19], [5.27, 8.56, 9.77], [10.52, 4.37, 9.33], [2.77, 4.59, 8.96]], "Cu": [[0.75, 10.67, 7.81], [10.41, 2.7, 5.45], [3.04, 1.04, 1.4], [4.53, 3.89, 4.54], [11.8, 11.03, 2.74], [4.15, 0.15, 8.31], [1.68, 7.96, 0.72], [4.63, 10.93, 4.2], [4.27, 11.24, 1.63], [6.1, 3.71, 11.69], [8.42, 8.59, 3.56], [0.91, 9.05, 3.03], [8.98, 0.82, 5.9], [11.74, 9.0, 0.96], [10.06, 6.72, 4.37], [0.99, 8.36, 7.76], [11.94, 2.91, 3.29], [6.66, 3.73, 3.32], [11.29, 7.38, 6.52], [0.61, 0.77, 2.11], [1.42, 5.52, 0.44], [10.84, 8.81, 3.47], [5.11, 5.87, 2.99], [8.57, 11.05, 7.16]], "Mg": [[12.22, 6.68, 2.43], [3.48, 8.66, 2.85], [0.28, 5.87, 8.19], [9.42, 7.1, 1.53], [2.94, 9.66, 5.92], [9.5, 11.06, 4.46], [11.01, 12.23, 7.18], [7.34, 6.15, 4.46], [9.89, 9.09, 11.32], [9.4, 4.12, 3.46], [6.55, 7.16, 7.6], [0.15, 12.33, 9.65], [1.6, 10.74, 0.97], [3.31, 3.39, 11.56], [4.43, 1.79, 6.27], [2.48, 5.39, 3.17], [5.1, 2.51, 9.39], [7.29, 7.27, 11.27], [11.36, 11.65, 0.02], [12.02, 4.86, 4.97], [6.96, 0.72, 7.91], [5.73, 11.53, 10.08], [10.59, 2.01, 11.18], [10.32, 1.07, 2.17], [7.43, 3.01, 5.76], [4.99, 1.12, 3.34], [5.06, 5.64, 10.09], [11.67, 6.7, 11.65], [11.94, 0.67, 4.58], [1.25, 7.31, 5.26], [7.93, 2.65, 1.12], [9.48, 2.24, 8.07], [2.4, 4.38, 6.21], [3.39, 7.21, 7.9], [2.24, 6.89, 10.6], [7.68, 1.9, 10.63], [12.3, 2.85, 7.38], [0.51, 3.99, 10.69], [6.18, 8.96, 4.85], [7.86, 9.39, 9.09], [5.18, 4.6, 7.11], [12.22, 9.93, 5.42], [7.0, 10.1, 12.14], [6.73, 11.98, 5.33], [8.97, 4.8, 11.54], [0.56, 9.39, 10.7], [9.45, 10.16, 1.67], [4.01, 6.33, 0.62], [2.18, 11.58, 3.63], [7.58, 4.45, 8.92], [8.95, 8.49, 6.15], [9.61, 5.15, 6.62], [10.87, 9.49, 8.34], [9.32, 11.84, 9.82], [2.98, 10.13, 9.05], [3.1, 12.29, 11.22], [5.56, 10.28, 7.39], [6.82, 11.18, 2.53], [1.45, 3.16, 1.44], [4.55, 3.51, 1.78], [11.17, 4.14, 1.01], [5.57, 0.97, 0.29], [6.93, 5.36, 1.26], [9.65, 6.91, 9.08], [3.92, 9.29, 12.06], [1.94, 0.2, 6.6], [2.21, 2.26, 4.08], [4.29, 6.71, 5.2], [2.27, 1.91, 9.0], [6.33, 8.13, 1.96]]}}, "density": {"method": "The volume that VASP's r²SCAN gave after the learned potential's quench.", "known_error": "Against 31 measured amorphous metals it was 3% high on average, and its root-mean-square error in a change was 9%.", "g_per_cm3": 3.41}, "resistivity": {"method": "Calculated by the Kubo–Greenwood formula, in r²SCAN without spin, by our plane-wave PAW DFT code, at 500 eV on a shifted 3×3×3 mesh. The formula's delta function is broadened to a half-width of 0.1 eV at 1/e of its height. The conductivity is averaged over the axes. The structure is VASP's relaxed one, with no thermal motion, so the temperature enters only by the Fermi function. Spin–orbit coupling, localisation beyond the cell, and a real sample's impurities, voids and surfaces are left out.", "known_error": "It narrowly missed our bar on 93 measured amorphous metals with under 40% of Mn, Fe and Co. It was about 10% low on average, and the root-mean-square error of the logarithm was 26% (32% among films), against 53% for one constant. By a split made afterwards, the 71 that are based on transition metals give 21% against 28%, with 83% of clearly different pairs in the right order, where our bar is 85%. All ten that measure over 300 µΩ cm came out at 0.4 to 0.7 of that. Only one of the 93 held nitrogen, and none was a boride or phosphide of an early transition metal.", "cautions": ["Some of these results are doubtful; see the notes after them."], "at_300_k_microohm_cm": 90.5, "at_other_broadenings_microohm_cm": {"0.05 eV": 115.0, "0.2 eV": 69.6, "0.4 eV": 72.0}, "notes_on_the_results": {"cautions": ["In this cell, the program found no broadening at which the conductivity is level at 300 K.", "Halving or doubling the broadening changes it by over a fifth, so it isn't converged.", "Among the 16 checked alloys that were calculated at under 100 µΩ cm, one constant did nearly as well as this method (27% against 24%), and so good a conductor can need a larger cell."]}}, "density_of_states": {"method": "Our sums over the same levels, in r²SCAN without spin, by our plane-wave PAW DFT code, each broadened by exp(−x²/s²) with s = 0.15 eV, and counting both spins.", "known_error": "It wasn't checked against measurements. A measured Sommerfeld coefficient is larger than the bare one, by the electrons' coupling to vibrations and spins.", "at_the_fermi_level_per_ev_and_atom": 0.27}, "run_times": ["r²SCAN ground state and Kubo–Greenwood sums in our DFT code (100 atoms): 207 s on 16 vCPUs (AMD EPYC)."]}